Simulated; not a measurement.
{"formula": "Ca2Pd4GeSi", "space_group": "P-3m1", "property": "optical response and colour of a metal", "method": {"name": "r²SCAN", "program": "dft", "known_error": "In our tests on 21 metals, its reflectance near 633 nm missed the measured one by 4 percentage points in the median, but by 19 to 28 in copper, TiN and AuAl₂, and in an earlier test by 38 in VN."}, "notes": ["The spectrum is that of independent particles, without local fields or spin–orbit coupling. The free electrons' damping isn't calculated, but taken as 0.1 eV. The transitions between bands are smeared by 0.1 eV, and their lifetimes, which would smooth peaks and dips, are left out.", "A reflectance is a flat surface's at normal incidence, and the colour is that of its mirror reflection in daylight. They and ε are means over polarisations. The film is free-standing and has that mean ε, and the sunlight is AM1.5G. The sphere is far smaller than the wavelength, and a value for a range is a mean over photon energy.", "The lowest plasmon is taken as the first energy at which ε₁ rises through zero with an ε₂ under 2, or under 5 if that zero is sharp. The strongest peak of energy loss can lie far higher. Over 8 eV ε₁ often grazes zero, so the plasmon can be many eV wide, and another zero could have counted. Its energy hasn't been tested against measurement."], "structure": {"cell": {"a": 4.28, "c": 9.728}, "sites": [["Ca", "2d", "1/3", "2/3", 0.2509], ["Pd", "2d", "1/3", "2/3", 0.5573], ["Pd", "2d", "1/3", "2/3", 0.9391], ["Ge", "1a", 0, 0, 0], ["Si", "1b", 0, 0, 0.5]], "relaxed_in": "r²SCAN", "starting_structure": "a calculated one from the Open Quantum Materials Database"}, "values": {"unscreened_plasma_energy_of_free_electrons_eV": 5.93, "least_unscreened_plasma_energy_over_polarisations_eV": 3.53, "polarisation_of_plasmon_and_onset": "across c", "lowest_plasmon_eV": 12.69, "interband_onset_eV": null, "reflectance_percent": {"450 nm": 38, "550 nm": 42, "633 nm": 65, "650 nm": 67}, "permittivity_at_633_nm": {"ε1": -5.5, "ε2": 4.3}, "interband_ε2": {"0.5 eV": 40, "0.75 eV": 18, "1 eV": 9.0, "1.25 eV": 12, "1.5 eV": 7.8, "2 eV": 3.8, "3 eV": 5.5, "5 eV": 5.7}, "plasmonic_quality_−ε1/ε2_at_633_nm": 1.3, "colour_CIELAB": {"L*": 75, "a*": 9, "b*": 11, "C*": 14}, "sunlight_absorbed_by_an_opaque_piece_percent": 35, "daylight_through_a_10_nm_film_percent": 55, "width_of_hyperbolic_range_eV": 0.0, "absorption_of_a_small_sphere_in_water_um2_per_um3": {"400 to 700 nm": 35, "700 to 1350 nm": 4.5}, "mean_interband_ε2_from_800_to_2500_nm": 15}, "ground_state": {"method": "r²SCAN", "program": "dft", "energy_above_hull_meV_per_atom": 94, "magnetic_order": "none"}, "notes_on_the_results": {"notes": ["The free electrons' plasma energy is 5.93 eV (6.8 across c and 3.5 along c). The plasmon is given for light polarised across c, where the crystal conducts best. That polarisation's ε₁ first rises through zero at 3.57 eV, but with an ε₂ of 5.3 that is too damped to count as a plasmon. The lowest zero that is sharp, or has little loss, is the plasmon at 12.69 eV.", "Up to 8 eV, the mean ε₂ of the transitions between bands has local peaks of 6.9 at 2.4 eV and 6.8 at 4.5 eV. For light polarised across c, the ε₂ of the transitions between bands is already over 1 at 0.3 eV, the lowest energy that is looked at, so no onset is given. A clear window, in which it stays under 1 just above the plasmon, is looked for only where the plasmon lies under 5 eV.", "At 633 nm, by axis, ε is −8.3 + 3.3i across c and 0.27 + 6.4i along c. Depending on the polarisation, it reflects 80% across c and 34% along c, a contrast of 46 points.", "Between 0.5 and 5 eV, a small sphere of it in water absorbs with its most prominent peak at 2.12 eV, where its cross-section for each volume is 43 μm² per μm³ and ε is −4.5 + 3.9i for the polarisation that absorbs most. By 5 eV that cross-section has risen further, to 64. The sphere's plasmon needs ε₁ near −3.5 and a small ε₂.", "From 1.94 eV to 3.57 eV, ε₁ is negative for one polarisation and positive for another, and that is the widest of several such stretches. But to count as hyperbolic it has to be larger in size than ε₂ in both, and no such range is 0.05 eV wide. Within that stretch it comes nearest at 2.24 eV, where ε is −3.0 + 5.6i across c and 2.5 + 7.4i along c."]}, "run_times": {"this_property": ["r²SCAN single point with independent-particle optics (8 atoms, 500 k-points, 132 bands, k·p interpolation between the k-points): 81 s on 4 vCPUs (Intel Xeon)."]}}